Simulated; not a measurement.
{"formula": "CuInS2", "space_group": "Pnma", "property": "spin–orbit splittings at the band edges", "method": {"name": "r²SCAN with spin–orbit coupling", "program": "dft", "known_error": "In our tests on 11 semiconductors with no atom heavier than tellurium, r²SCAN's split-off energies were typically 5% under the measured ones (in Carrier and Wei, arXiv:cond-mat/0403409), while its gaps are usually too narrow, and its spin splittings have had only one test against measurement (Sakano et al., arXiv:1205.3005)."}, "notes": ["The bands, and so the gap, were made self-consistent with spin–orbit coupling, with no atom moved.", "The crystal has an inversion, which with time reversal keeps every level twofold, so no band's spins are split.", "Coordinates of k are in the reciprocal axes of the conventional cell.", "The remaining notes are on the crystal's structure and ground state.", "r²SCAN puts Cu's and Ag's filled d levels too high, so such a compound's gap is typically 0.6 to 1.1 eV too narrow, and can close."], "structure": {"cell": {"a": 12.884, "b": 3.835, "c": 6.325}, "sites": [["Cu", "4c", 0.0583, 0.25, 0.0708], ["In", "4c", 0.3599, 0.25, 0.0218], ["S", "4c", 0.0353, 0.25, 0.7269], ["S", "4c", 0.2008, 0.25, 0.2727]], "relaxed_in": "r²SCAN", "starting_structure": "a calculated one from the Open Quantum Materials Database"}, "values": {"r²SCAN_gap_without_the_coupling_eV": 0.69, "r²SCAN_gap_with_the_coupling_eV": 0.68, "valence_top_at": "near k = (0.5, 0.08, 0)", "conduction_bottom_at": "Γ", "valence_spin_splitting_meV": 0, "valence_spin_splitting_coefficient_α_eV_Å": 0, "conduction_spin_splitting_meV": 0, "conduction_spin_splitting_coefficient_α_eV_Å": 0}, "measured": ["Measured on CuInS2 (I-42d): band gap 1.56 eV.", "Measured on CuInS2 (chalcopyrite, I-42d): band gap 1.5 eV (298 K).", "Measured on CuInS2 (chalcopyrite, I-42d): band gap 1.54 eV (298 K)."], "ground_state": {"method": "r²SCAN", "program": "dft", "energy_above_hull_meV_per_atom": 66, "magnetic_order": "none"}, "notes_on_the_results": {"notes": ["Without the coupling, neither edge is a threefold level that lies clear of the other bands, so no split-off energy is given.", "The remaining notes are on the crystal's structure and ground state.", "The crystal lies 66 meV per atom above another structure of this formula, a measured one (COD 9009929) in space group I-42d."]}, "run_times": {"this_property": ["r²SCAN+SOC single point with band energies (16 atoms, 60 k-points, with a search for the band edges over many further k-points): 13 s on 16 vCPUs (AMD EPYC)."]}}